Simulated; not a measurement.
{"formula": "MnGa2TeSe3", "space_group": "P1", "property": "surface energy and band edges", "of": {"face": "(1 0 -1)", "terminations": ["Mn, with Se at 0.61 Å beneath it as cut", "Te, with Ga at 0.80 Å beneath it as cut"]}, "method": {"name": "r²SCAN+rVV10 on a slab", "program": "dft"}, "notes": ["The cut breaks 2.8 Ga–Se (2.43 Å), 2.8 Mn–Se (2.53 Å) and 2.8 Mn–Te (2.72 Å) bonds per nm², for the two new faces together.", "The slab's two sides differ, so its energy and stress are their means, and any pair of numbers is in the order of the terminations.", "The slab is bare and stoichiometric. A learned potential (PET-OMat) chose its cut.", "The values leave out spin–orbit coupling.", "The remaining notes are on the crystal's structure and ground state.", "Without a U, the gap in r²SCAN+rVV10 of a compound with moments on an open d shell can be several times too narrow.", "r²SCAN+rVV10 can choose the wrong magnetic order, or give one to a crystal that really has none."], "caution": "Some of these results are doubtful; see the notes after them.", "structure": {"cell": {"a": 5.723, "b": 5.824, "c": 6.787, "alpha": 113.96, "beta": 114.34, "gamma": 90.85}, "sites": [["Mn", "1a", 0, 0, 0], ["Ga", "1a", 0.5281, 0.4875, 0.012], ["Ga", "1a", 0.7842, 0.2587, 0.5209], ["Te", "1a", 0.3974, 0.8602, 0.2925], ["Se", "1a", 0.156, 0.1219, 0.7491], ["Se", "1a", 0.626, 0.6048, 0.7459], ["Se", "1a", 0.9085, 0.3944, 0.2776]], "relaxed_in": "r²SCAN+rVV10", "starting_structure": "a calculated one from the Open Quantum Materials Database", "slab": {"atoms": 56, "thickness_A": 20.3, "surface_cell": {"a": 5.82, "b": 12.45, "gamma": 90.7}}}, "values": {"mean_surface_energy_J_per_m2": null, "ionisation_energy_eV": null, "electron_affinity_eV": null}, "ground_state": {"method": "r²SCAN+rVV10", "program": "dft", "energy_above_hull_meV_per_atom": 15, "magnetic_order": "antiferromagnetic"}, "notes_on_the_results": {"notes": ["As cut, the slab has an electric field inside, from a polar cut or from charge that passes between its sides, and it wasn't relaxed. Another termination of this face needn't have one. Such a field tilts a slab's levels, and makes its energy depend on its thickness. So its figures are unreliable, and none is given as a value."], "on_the_method": {"known_error": "None applies, since it gives no value."}}, "run_times": {"this_property": ["The learned potential PET-OMat, first guess at the structure, which DFT may not use (14 atoms): 13 s on 4 vCPUs (AMD EPYC).", "The learned potential PET-OMat, screening and relaxations of candidate slabs, 6 runs (at most 96 atoms): from 70 s (1 face) to 4.6 min (14 faces) on 16 vCPUs (AMD EPYC), summing to 13 min.", "r²SCAN+rVV10 single point, 35 runs (spin-polarised): from 14 s (14 atoms, 30 k-points) to 10 min (70 atoms, 40 k-points, cell with vacuum) on 16 vCPUs (AMD EPYC), summing to 1.8 h.", "r²SCAN+rVV10 relaxation in a fixed cell, 2 runs (spin-polarised, cell with vacuum, 10 steps): 74 s (28 atoms, 6 k-points) and 2.7 min (42 atoms, 8 k-points) on 16 vCPUs (AMD EPYC).", "r²SCAN+rVV10 single point with band energies, 2 runs (spin-polarised): 12 s (14 atoms, 24 k-points, bands at 1 k-point) and 3.6 min (42 atoms, 15 k-points, bands at 22 k-points, cell with vacuum) on 16 vCPUs (AMD EPYC).", "HSE06 single point with band energies (14 atoms, 24 k-points, bands at 5 k-points, spin-polarised): 89 s on 16 vCPUs (AMD EPYC).", "HSE06 single point (28 atoms, 6 k-points, spin-polarised, cell with vacuum): 3.8 min on 16 vCPUs (AMD EPYC).", "Together these used 36 vCPU-hours.", "These runs were for 10 cuts of its faces together."]}}